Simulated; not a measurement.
{"formula": "HfZrO4", "space_group": "P2_1", "property": "a dopant's or impurity's charge states, levels and formation energy", "of": {"defect": "Si on Hf's site"}, "series": ["Guests on Hf's site in HfZrO4 (P2_1)", "Si on Hf's site in different crystals"], "results": {"r²SCAN": {"method": {"name": "r²SCAN supercell at one k-point, searched from several starting structures in PBEsol, corrected for its size, and set against HSE06's band edges, with the energies of the states that are stable or nearly so from a larger supercell of 192 atoms", "program": "VASP 6.6.1 for the supercells and the alignment of the band edges, and our DFT code for the host's permittivities, gap in HSE06 and competing phases, with our own scripts for the search, the relaxations and the size correction", "known_error": "As it's run here, against 16 measured levels of s and p elements on a site (12 in Si or Ge), this method was 0.09 eV off on average, or 7% of the gap (34% at worst), where guessing mid-gap is 31% off. That passed our mark. It gave no value for 2 more. The tests of the method as it's run here weren't blind: the calculation, and our rules for which values count, were refined after results on those cases had been seen, though nothing was fitted to them. Formation energies were checked only for 8 interstitial 3d metals in Si, and were 0.43 eV (16%) from measured ones on average, and mostly too low.", "formation_energies": "They are VASP's, all lowered by 0.26 eV, which is our DFT code's difference from it on single points at a charge of 0, each with its own elements. That is because VASP's PAW files here are lighter. At a charge of +4 the shifted energy still lies about 0.16 eV above our DFT code's."}, "values": {"host_band_gap_in_HSE06_eV": 5.71, "stable_charges": [0, -1, -2], "further_charges_may_be_stable": true, "transition_levels": [{"charges": "0/-1", "above_valence_band_eV": 4.77, "below_conduction_band_eV": 0.94}, {"charges": "-1/-2", "above_valence_band_eV": 4.97, "below_conduction_band_eV": 0.73}], "formation_energy_with_fermi_level_at_valence_band_top_eV": {"0": 2.68, "-1": 7.44, "-2": 12.42}, "formation_energy_with_fermi_level_in_mid_gap_eV": 2.68, "growth_for_these_energies": {"favours_the_defect": "most", "chemical_potentials_from_elements_at_0_K_eV": {"Si": -7.11, "Hf": -9.21}, "in_equilibrium_with": ["the phases into which the crystal would decompose, in its place", "solid ZrSiO₄ from the Materials Project", "solid ZrO₂ from the Materials Project", "solid HfO₂ from the Materials Project"]}, "unpaired_electrons": {"0": 0, "-1": 1, "-2": 0}}, "bader_charges": {"method": "Bader's partition of r²SCAN's density in our DFT code, on VASP's structures and spins, in units of e. They are usually much smaller than formal charges.", "by_the_cell's_charge": {"+4": {"guest": 3.31, "atom_that_it_replaces": 2.74, "nearest_neighbours": [{"element": "O", "count": 5, "mean_charge": -1.37, "in_the_perfect_crystal": -1.36}]}, "+3": {"guest": 3.31, "atom_that_it_replaces": 2.74, "nearest_neighbours": [{"element": "O", "count": 5, "mean_charge": -1.37, "in_the_perfect_crystal": -1.36}]}, "+2": {"guest": 3.3, "atom_that_it_replaces": 2.74, "nearest_neighbours": [{"element": "O", "count": 5, "mean_charge": -1.37, "in_the_perfect_crystal": -1.36}]}, "+1": {"guest": 3.3, "atom_that_it_replaces": 2.74, "nearest_neighbours": [{"element": "O", "count": 6, "mean_charge": -1.37, "in_the_perfect_crystal": -1.36}]}, "0": {"guest": 3.28, "atom_that_it_replaces": 2.74, "nearest_neighbours": [{"element": "O", "count": 6, "mean_charge": -1.46, "in_the_perfect_crystal": -1.36}]}, "−1": {"guest": 2.52, "atom_that_it_replaces": 2.74, "nearest_neighbours": [{"element": "O", "count": 3, "mean_charge": -1.53, "in_the_perfect_crystal": -1.35}]}, "−2": {"guest": 1.89, "atom_that_it_replaces": 2.74, "nearest_neighbours": [{"element": "O", "count": 3, "mean_charge": -1.5, "in_the_perfect_crystal": -1.35}]}}}, "second_code": {"method": "Our DFT code repeated the stable states in r²SCAN as single points on VASP's structures and spins, with its own PAW files and its own energies of the elements. It then searched each for a lower electronic state, with the spin free and the atoms held. The structures, the band edges, any change in a larger supercell and any hydrogen-like estimate are taken from the first calculation, so those aren't checked.", "levels_above_valence_band": {"(0/−1)": {"VASP_eV": 4.77, "dft_eV": 4.8, "difference_as_percent_of_the_gap": 0.6}, "(−1/−2)": {"VASP_eV": 4.97, "dft_eV": 5.01, "difference_as_percent_of_the_gap": 0.7}}, "formation_energy_from_the_elements_in_mid_gap": {"VASP_eV": 5.04, "dft_eV": 4.78, "difference_as_percent": -5.1}, "search_by_charge": {"+4": "It found no state more than 0.05 eV lower.", "+3": "It found no state more than 0.05 eV lower.", "+2": "It found no state more than 0.05 eV lower.", "+1": "It found no state more than 0.05 eV lower.", "0": "It found no state more than 0.05 eV lower.", "−1": "It found no state more than 0.05 eV lower.", "−2": "It found no state more than 0.05 eV lower."}}, "g0w0": {"method": "Our DFT code ran G₀W₀ from r²SCAN, without spin–orbit coupling, on the host's own cell, with a k-mesh of 3×3×3, and on the defect's closed shells, with the supercell's 96 sites and one k-point. A closed shell's quasiparticle gives the level with the atoms held, and our own code corrects that for the cell's size, taking its charge as a point. VASP's energy of the relaxation that follows is added where an electron leaves, and subtracted where one arrives. A level that takes several electrons at once is the mean of its steps. These levels weren't converged in the cell's size or checked against measurements, and a d or f level can depend strongly on the functional from which G₀W₀ starts.", "host's_gap_eV": 6.01, "levels": {"(−1/−2)": {"r²SCAN's_level_as_percent_of_HSE06's_gap": 87, "G₀W₀'s_level_above_its_valence_band_eV": 5.13, "as_percent_of_its_gap": 85, "steps": [{"from_charge": -2, "to_charge": -1, "G₀W₀'s_level_with_the_atoms_held_eV": 4.0, "r²SCAN's_relaxation_energy_eV": 1.15, "change_in_a_larger_supercell_eV": -0.02}]}}}}, "HSE06": {"method": {"name": "HSE06 supercell at one k-point, with the atoms relaxed from where r²SCAN left them after a search in PBEsol, and corrected for its size, with r²SCAN's changes of energy in a larger supercell of 192 atoms", "program": "Our DFT code, after the semilocal runs in VASP 6.6.1, with our own scripts for the search, the relaxations and the size correction", "known_error": "As it's run here, against 18 measured levels of s and p elements on a site (13 in Si or Ge), this method was 0.08 eV off on average, or 9% of the gap (36% at worst), and mostly too high, where guessing mid-gap is 32% off. That passed our mark. The tests of the method as it's run here weren't blind: the calculation, and our rules for which values count, were refined after results on those cases had been seen, though nothing was fitted to them."}, "values": {"host_band_gap_eV": 5.74, "stable_charges": null, "transition_levels": [{"charges": "+4/+2", "above_valence_band_eV": null, "below_conduction_band_eV": null}, {"charges": "+2/0", "above_valence_band_eV": null, "below_conduction_band_eV": null}, {"charges": "0/-1", "above_valence_band_eV": 4.92, "below_conduction_band_eV": 0.81}, {"charges": "-1/-2", "above_valence_band_eV": 4.96, "below_conduction_band_eV": 0.77}]}}, "DD-RSH-CAM": {"method": {"name": "DD-RSH-CAM supercell at one k-point, with the atoms relaxed from where r²SCAN left them after a search in PBEsol, and corrected for its size, with r²SCAN's changes of energy in a larger supercell of 192 atoms", "program": "Our DFT code, after the semilocal runs in VASP 6.6.1, with our own scripts for the search, the relaxations and the size correction", "known_error": "As it's run here, against 16 measured levels of s and p elements on a site (13 in Si or Ge), this method was 0.10 eV off on average, or 10% of the gap (42% at worst), and mostly too high, where guessing mid-gap is 31% off. That passed our mark. It gave no value for 2 more. The tests of the method as it's run here weren't blind: the calculation, and our rules for which values count, were refined after results on those cases had been seen, though nothing was fitted to them."}, "values": {"host_band_gap_eV": 6.72, "stable_charges": null, "transition_levels": [{"charges": "+4/+2", "above_valence_band_eV": null, "below_conduction_band_eV": null}, {"charges": "+2/0", "above_valence_band_eV": null, "below_conduction_band_eV": null}, {"charges": "0/-1", "above_valence_band_eV": 5.52, "below_conduction_band_eV": 1.2}, {"charges": "-1/-2", "above_valence_band_eV": 5.63, "below_conduction_band_eV": 1.09}]}}}, "agreement": "This defect has no settled list of stable charges in HSE06 or DD-RSH-CAM, so the functionals aren't compared on those, or on whether it has donor or acceptor levels. Of the levels that can be compared, (0/−1) differs most: r²SCAN, HSE06 and DD-RSH-CAM put it 84%, 86% and 82% of the way up their gaps, and differ by 4% of the gap. Levels that aren't settled in HSE06 and DD-RSH-CAM are left out of this comparison, and may differ more. These results aren't independent: the hybrids start from r²SCAN's structures and spins, or from each other's, and try no other charge, and r²SCAN takes HSE06's band edges.", "formation_energy_from_the_elements_in_mid_gap": {"about": "The guest comes from its element at 0 K, and any atom that it replaces returns to its own, so no compound limits their chemical potentials. The Fermi level is in the middle of HSE06's gap, and each method has its own lowest charge there. The elements have r²SCAN's structures and magnetic orders in each method, but for weak moments and moves worth under 0.05 eV, and any change that r²SCAN found in a larger supercell is added in each. Unless it's noted otherwise, the r²SCAN and rev-vdW-DF2 values are VASP's, shifted by our DFT code's difference from it on single points in r²SCAN. The HSE06 value comes from the same code and supercells as its levels, with no dispersion forces. The rev-vdW-DF2 value comes from single points in VASP on r²SCAN's structures and spins, at each charge within 0.5 eV of the lowest in r²SCAN. HSE06's and rev-vdW-DF2's formation energies haven't been checked against measurements. HSE06's value rests on elemental Hf, and a hybrid is poorly suited to a metal with partly filled d bands. The shift of VASP's values is 0.26 eV downwards.", "r²SCAN": {"program": "VASP, shifted towards our DFT code", "charge": 0, "energy_eV": 4.78}, "HSE06": {"program": "our DFT code", "charge": 0, "energy_eV": 4.67, "by_charge_with_fermi_level_at_valence_band_top_eV": {"0": 4.67, "−1": 9.59, "−2": 14.55}}, "rev-vdW-DF2": {"program": "VASP, shifted towards our DFT code", "charge": 0, "energy_eV": 4.47}, "agreement": {"on_the_sign": "they agree", "spread_eV": 0.31, "spread_as_percent_of_the_mean_size": 7}}, "explaining_quantities": {"about": "These are for the first supercell, and the charges that came out stable, except those whose energy is only an estimate. Each functional relaxes from the last one's structure, and stops once it's predicted to gain under 8 meV more (16 in r²SCAN, after its first step), so distances may be a few hundredths of an Å off its own minimum, or still the last one's. One k-point can split bonds that should be equal, by as much as 6% for a soft centre in a narrow gap, and so a splitting of that size doesn't show a real distortion. A guest's move off its site may be false too. Orbitals are Kohn–Sham ones at the supercell's one k-point, which misses the band edges, and count from that functional's own valence-band top with no correction for the cell's charge, so they aren't transition levels. The nearest atoms needn't all be bonded.", "host_band_edges_on_r²SCAN's_structure_with_the_mean_potentials_aligned": {"r²SCAN": {"valence_band_top_eV": 0.0, "conduction_band_bottom_eV": 4.57}, "HSE06": {"valence_band_top_eV": -0.73, "conduction_band_bottom_eV": 4.98}}, "host_static_permittivity_in_r²SCAN_principal_values": [20.5, 24.6, 25.8], "r²SCAN": {"moments_and_shares": "within VASP's atomic spheres", "nearest_atoms_of_the_replaced_atom_Å": {"O": [2.03, 2.11, 2.13, 2.13, 2.14, 2.23, 2.25]}, "by_charge": {"+4": {"is_settled": false, "nearest_atoms_Å": {"O": [1.7, 1.72, 1.73, 1.8, 1.8, 2.52, 2.82]}, "guest_off_its_site_Å": 0.74, "largest_move_of_a_host_atom_Å": 1.38, "the_cell's_moment_μB": 0, "highest_filled_orbital": {"eV": -0.11, "percent_on_the_guest": 0}, "lowest_empty_orbital": {"eV": 3.42, "percent_on_the_guest": 0}}, "+3": {"is_settled": false, "nearest_atoms_Å": {"O": [1.7, 1.73, 1.73, 1.8, 1.8, 2.52, 2.81]}, "guest_off_its_site_Å": 0.74, "largest_move_of_a_host_atom_Å": 1.36, "the_cell's_moment_μB": 1, "moment_on_the_guest_μB": 0.0, "highest_filled_orbital": {"eV": -0.12, "percent_on_the_guest": 0}, "lowest_empty_orbital": {"eV": 1.33, "percent_on_the_guest": 0}}, "+2": {"is_settled": false, "nearest_atoms_Å": {"O": [1.68, 1.71, 1.71, 1.83, 1.91, 2.77, 2.88]}, "guest_off_its_site_Å": 0.53, "largest_move_of_a_host_atom_Å": 1.52, "the_cell's_moment_μB": 0, "highest_filled_orbital": {"eV": 0.09, "percent_on_the_guest": 0}, "lowest_empty_orbital": {"eV": 3.93, "percent_on_the_guest": 0}}, "+1": {"is_settled": false, "nearest_atoms_Å": {"O": [1.78, 1.8, 1.81, 1.85, 1.88, 1.88, 3.0]}, "guest_off_its_site_Å": 0.38, "largest_move_of_a_host_atom_Å": 0.53, "the_cell's_moment_μB": 1, "moment_on_the_guest_μB": -0.01, "highest_filled_orbital": {"eV": -0.04, "percent_on_the_guest": 0}, "lowest_empty_orbital": {"eV": 1.07, "percent_on_the_guest": 0}}, "0": {"nearest_atoms_Å": {"O": [1.76, 1.8, 1.83, 1.85, 1.88, 2.12, 3.02]}, "guest_off_its_site_Å": 0.28, "largest_move_of_a_host_atom_Å": 0.55, "the_cell's_moment_μB": 0, "highest_filled_orbital": {"eV": -0.02, "percent_on_the_guest": 0}, "lowest_empty_orbital": {"eV": 4.59, "percent_on_the_guest": 0}}, "-1": {"nearest_atoms_Å": {"O": [1.69, 1.71, 1.73, 2.47, 2.5, 2.8, 2.95]}, "guest_off_its_site_Å": 0.57, "largest_move_of_a_host_atom_Å": 0.3, "the_cell's_moment_μB": 1, "moment_on_the_guest_μB": 0.34, "highest_filled_orbital": {"eV": 2.79, "percent_on_the_guest": 42}, "lowest_empty_orbital": {"eV": 4.55, "percent_on_the_guest": 11}}, "-2": {"nearest_atoms_Å": {"O": [1.76, 1.84, 1.84, 2.61, 2.63, 2.82, 2.9]}, "guest_off_its_site_Å": 0.5, "largest_move_of_a_host_atom_Å": 0.39, "the_cell's_moment_μB": 0, "highest_filled_orbital": {"eV": 3.38, "percent_on_the_guest": 44}, "lowest_empty_orbital": {"eV": 4.64, "percent_on_the_guest": 0}}}}, "HSE06": {"moments_and_shares": "Hirshfeld's and Voronoi's, in our DFT code", "nearest_atoms_of_the_replaced_atom_Å": {"O": [2.04, 2.12, 2.14, 2.14, 2.14, 2.23, 2.26]}, "by_charge": {"+4": {"is_settled": false, "nearest_atoms_Å": {"O": [1.69, 1.7, 1.71, 1.79, 1.8, 2.5, 2.82]}, "guest_off_its_site_Å": 0.75, "largest_move_of_a_host_atom_Å": 1.42, "the_cell's_moment_μB": 0, "highest_filled_orbital": {"eV": -0.1, "percent_on_the_guest": 0}, "lowest_empty_orbital": {"eV": 5.31, "percent_on_the_guest": 0}}, "+2": {"is_settled": false, "nearest_atoms_Å": {"O": [1.67, 1.69, 1.69, 1.83, 1.91, 2.75, 2.9]}, "guest_off_its_site_Å": 0.55, "largest_move_of_a_host_atom_Å": 1.56, "the_cell's_moment_μB": 0, "highest_filled_orbital": {"eV": 0.15, "percent_on_the_guest": 0}, "lowest_empty_orbital": {"eV": 5.34, "percent_on_the_guest": 0}}, "0": {"is_settled": false, "nearest_atoms_Å": {"O": [1.76, 1.79, 1.82, 1.85, 1.88, 2.12, 3.03]}, "guest_off_its_site_Å": 0.27, "largest_move_of_a_host_atom_Å": 0.55, "the_cell's_moment_μB": 0, "highest_filled_orbital": {"eV": -0.03, "percent_on_the_guest": 0}, "lowest_empty_orbital": {"eV": 5.79, "percent_on_the_guest": 0}}, "-1": {"is_settled": false, "nearest_atoms_Å": {"O": [1.67, 1.69, 1.71, 2.52, 2.58, 2.81, 2.99]}, "guest_off_its_site_Å": 0.61, "largest_move_of_a_host_atom_Å": 0.3, "the_cell's_moment_μB": 1, "moment_on_the_guest_μB": 0.54, "highest_filled_orbital": {"eV": 3.18, "percent_on_the_guest": 48}, "lowest_empty_orbital": {"eV": 5.67, "percent_on_the_guest": 22}}, "-2": {"is_settled": false, "nearest_atoms_Å": {"O": [1.76, 1.84, 1.84, 2.63, 2.66, 2.82, 2.92]}, "guest_off_its_site_Å": 0.49, "largest_move_of_a_host_atom_Å": 0.4, "the_cell's_moment_μB": 0, "highest_filled_orbital": {"eV": 3.7, "percent_on_the_guest": 49}, "lowest_empty_orbital": {"eV": 5.83, "percent_on_the_guest": 0}}}}, "DD-RSH-CAM": {"moments_and_shares": "Hirshfeld's and Voronoi's, in our DFT code", "nearest_atoms_of_the_replaced_atom_Å": {"O": [2.04, 2.11, 2.12, 2.12, 2.15, 2.24, 2.3]}, "by_charge": {"+4": {"is_settled": false, "nearest_atoms_Å": {"O": [1.67, 1.68, 1.7, 1.8, 1.81, 2.49, 2.86]}, "guest_off_its_site_Å": 0.77, "largest_move_of_a_host_atom_Å": 1.45, "the_cell's_moment_μB": 0, "highest_filled_orbital": {"eV": -0.09, "percent_on_the_guest": 0}, "lowest_empty_orbital": {"eV": 6.41, "percent_on_the_guest": 0}}, "+2": {"is_settled": false, "nearest_atoms_Å": {"O": [1.66, 1.68, 1.68, 1.84, 1.89, 2.74, 2.93]}, "guest_off_its_site_Å": 0.57, "largest_move_of_a_host_atom_Å": 1.57, "the_cell's_moment_μB": 0, "highest_filled_orbital": {"eV": 0.15, "percent_on_the_guest": 0}, "lowest_empty_orbital": {"eV": 6.3, "percent_on_the_guest": 0}}, "0": {"is_settled": false, "nearest_atoms_Å": {"O": [1.73, 1.77, 1.79, 1.85, 1.85, 2.17, 3.06]}, "guest_off_its_site_Å": 0.27, "largest_move_of_a_host_atom_Å": 0.57, "the_cell's_moment_μB": 0, "highest_filled_orbital": {"eV": -0.02, "percent_on_the_guest": 0}, "lowest_empty_orbital": {"eV": 6.82, "percent_on_the_guest": 0}}, "-1": {"is_settled": false, "nearest_atoms_Å": {"O": [1.65, 1.67, 1.68, 2.6, 2.7, 2.83, 3.06]}, "guest_off_its_site_Å": 0.66, "largest_move_of_a_host_atom_Å": 0.33, "the_cell's_moment_μB": 1, "moment_on_the_guest_μB": 0.55, "highest_filled_orbital": {"eV": 3.36, "percent_on_the_guest": 51}, "lowest_empty_orbital": {"eV": 6.67, "percent_on_the_guest": 23}}, "-2": {"is_settled": false, "nearest_atoms_Å": {"O": [1.73, 1.81, 1.82, 2.71, 2.75, 2.86, 3.01]}, "guest_off_its_site_Å": 0.55, "largest_move_of_a_host_atom_Å": 0.45, "the_cell's_moment_μB": 0, "highest_filled_orbital": {"eV": 4.08, "percent_on_the_guest": 52}, "lowest_empty_orbital": {"eV": 6.82, "percent_on_the_guest": 0}}}}}, "structure": {"host": {"relaxed_in": "r²SCAN", "relaxed_by": "our DFT code", "cell": {"a": 5.051, "b": 5.078, "c": 5.266, "beta": 90.03}, "sites": [["Hf", "2a", 0.2324, 0, 0.032], ["Zr", "2a", 0.234, 0.501, 0.4687], ["O", "2a", 0.0368, 0.2497, 0.7328], ["O", "2a", 0.0386, 0.7501, 0.7708], ["O", "2a", 0.428, 0.1385, 0.3663], ["O", "2a", 0.4337, 0.6431, 0.1328]], "starting_structure": "an ordered model of a disordered alloy, made by putting other elements into a structure from the Materials Project or the Crystallography Open Database and relaxing it with the learned potential PET-OMat"}, "defect_in_r²SCAN": {"supercell_vectors_Å": [[-0.005, 0.0, 10.532], [10.099, 0.0, 5.265], [-0.002, 10.155, 5.266]], "the_16_nearest_atoms_from_the_guest_by_charge_Å": {"+4, not settled": [["O", -0.32, -1.23, -1.13], ["O", -0.72, 1.15, 1.07], ["O", 1.67, 0.28, 0.31], ["O", -0.23, 1.14, -1.37], ["O", -0.47, -1.21, 1.25], ["O", 1.69, 0.54, 1.78], ["O", -2.63, 0.64, -0.8], ["Hf", -1.65, 2.51, -0.28], ["Zr", -1.69, -0.09, -2.59], ["Hf", -1.64, -2.67, -0.25], ["Zr", -1.71, -0.07, 2.77], ["O", 2.37, -1.85, -1.79], ["Zr", 0.7, 2.48, 2.39], ["O", 1.78, -2.99, 0.85], ["Zr", 0.6, -2.52, 2.55], ["O", 1.76, 3.2, 0.65]], "+3, not settled": [["O", -0.31, -1.22, -1.15], ["O", -0.72, 1.15, 1.07], ["O", 1.67, 0.3, 0.31], ["O", -0.49, -1.21, 1.23], ["O", -0.24, 1.14, -1.37], ["O", 1.7, 0.54, 1.78], ["O", -2.62, 0.64, -0.78], ["Hf", -1.66, 2.52, -0.27], ["Zr", -1.69, -0.08, -2.59], ["Hf", -1.64, -2.65, -0.25], ["Zr", -1.69, -0.08, 2.77], ["O", 1.64, -2.74, 0.61], ["Zr", 0.7, 2.5, 2.4], ["O", 2.39, -1.87, -1.87], ["Zr", 0.67, -2.61, 2.47], ["O", 1.74, 3.2, 0.66]], "+2, not settled": [["O", 1.5, 0.55, -0.52], ["O", -0.76, -1.35, -0.71], ["O", -0.8, 0.91, 1.21], ["O", -0.91, 0.97, -1.26], ["O", 0.96, -0.9, 1.39], ["O", 1.12, -2.32, 1.02], ["O", -1.45, -1.71, 1.8], ["Hf", -2.26, 2.23, 0.06], ["O", 1.83, -2.09, -1.63], ["Zr", -2.32, -0.29, -2.26], ["O", -3.24, 0.43, -0.43], ["O", 1.11, 3.0, 1.0], ["O", 1.13, 0.48, -3.21], ["Zr", 0.12, 2.28, -2.6], ["Hf", -2.21, -2.77, 0.17], ["Zr", 2.76, -0.3, -2.25]], "+1, not settled": [["O", 1.24, 0.92, -0.89], ["O", -0.89, -0.75, -1.38], ["O", 1.03, -1.47, 0.25], ["O", -1.18, -0.96, 1.05], ["O", 0.99, 0.81, 1.37], ["O", -1.15, 1.4, 0.5], ["O", -1.22, 1.73, -2.12], ["Zr", 0.07, -2.31, 2.11], ["Hf", -2.28, -2.2, -0.57], ["O", 1.77, -1.57, -2.34], ["Zr", -2.37, 0.24, 2.35], ["Zr", 0.02, 2.77, 1.96], ["Hf", 2.72, -2.29, -0.58], ["Hf", -2.3, 2.76, -0.65], ["Zr", 2.77, 0.24, 2.37], ["O", -3.4, 1.03, -1.17]], "0": [["O", 1.24, 0.79, -0.97], ["O", 0.86, -1.55, 0.34], ["O", -1.19, 1.31, 0.45], ["O", 0.79, 0.69, 1.52], ["O", -1.02, -0.87, -1.31], ["O", -1.43, -1.08, 1.13], ["O", -1.45, 1.62, -2.09], ["Zr", -0.15, -2.39, 2.18], ["O", 1.59, -1.74, -2.25], ["Zr", -0.15, 2.6, 2.02], ["Hf", -2.44, -2.28, -0.46], ["Zr", 2.54, 0.12, 2.45], ["Hf", 2.54, -2.42, -0.48], ["Zr", -2.6, 0.06, 2.45], ["O", 0.89, 3.47, 0.36], ["Hf", -2.48, 2.62, -0.57]], "-1": [["O", 1.17, 0.74, -0.97], ["O", 0.56, -1.58, 0.33], ["O", 0.42, 0.75, 1.5], ["O", -1.89, -1.17, 1.08], ["O", -1.5, -1.15, -1.64], ["O", -2.1, 1.54, 1.03], ["O", -1.68, 1.53, -1.88], ["O", 1.23, -1.75, -2.29], ["Zr", -0.56, -2.39, 2.13], ["Zr", 2.2, 0.12, 2.47], ["Hf", 2.24, -2.44, -0.55], ["Zr", -0.59, 2.67, 2.08], ["O", 0.49, 3.4, 0.35], ["Hf", 2.18, 2.68, -0.5], ["O", 3.14, 1.39, 0.86], ["O", 3.18, -1.15, 1.06]], "-2": [["O", 1.38, 0.65, -0.88], ["O", 0.52, 0.71, 1.62], ["O", 0.62, -1.68, 0.44], ["O", -1.93, -1.33, 1.16], ["O", -1.54, -1.33, -1.66], ["O", -2.12, 1.46, 1.15], ["O", -1.69, 1.44, -1.87], ["O", 1.25, -1.83, -2.21], ["Zr", -0.51, -2.48, 2.14], ["Zr", -0.54, 2.54, 2.13], ["O", 0.55, 3.3, 0.4], ["Zr", 2.23, 0.02, 2.52], ["Hf", 2.24, -2.52, -0.48], ["Hf", 2.24, 2.56, -0.44], ["Zr", 2.22, 0.02, -2.75], ["O", 3.22, 1.3, 0.93]]}}}, "notes": {"on all the methods": ["Charges from +4 to −2 were calculated, in a supercell of 96 atoms whose images lie 10.5 Å apart. There, at one mean-value k-point, away from Γ, VASP relaxed 146 defect structures with PBEsol, and then, with r²SCAN, the best at each charge that the defect held. A relaxation stops, often at its first step in the second functional, once it is predicted to gain under 4 meV more in the first or 8 meV in the second (16 after its first step), and that gain is counted. One that runs out of steps may have up to 50 meV left. The size correction (after Kumagai and Oba) uses a static permittivity of 20 to 26 by axis. Of the structures in PBEsol, 60 began from random distortions, at charges of +4, +3, +2, +1, 0, −1 and −2, and 33 of these came to no usable end. Where PBEsol left other forms near the best there, the lowest few were relaxed in r²SCAN too. Last, 15 in PBEsol began from the best structure of a nearby charge. That stage found no clearly lower state that is counted. Since the first supercell's size can decide between close structures, four more of them, at charges of +2, +1 and 0, were relaxed in r²SCAN in a larger one too. No clearly lower state came of that.", "An electron that might trap itself beside it wasn't sought.", "Only the nearest neighbours are listed, so longer bonds may be left out.", "Every value leaves out spin–orbit coupling, which in r²SCAN narrows the host's gap by 0.03 eV (1%).", "The host was relaxed with its symmetry kept. On a coarser k-mesh that both codes took, VASP's gap with the supercell's PAW files differs from our DFT code's in HSE06 by −0.027 eV (−0.5%), and in DD-RSH-CAM by −0.045 eV (−0.7%). The conduction-band bottom is set by our DFT code's gap, so depths below it from VASP's cells would change by as much against VASP's own.", "DD-RSH-CAM's share of exact exchange comes from the electronic permittivity in r²SCAN, and wasn't made self-consistent. Fitted to the screening in the random-phase approximation on r²SCAN's bands, its inverse range is 1.51 Å⁻¹.", "The search can still miss a lower structure. In 91 settled defects of a random sample, twelve further random starting structures at each charge that they held lowered the least energy at some Fermi level by over 0.1 eV in 11, in r²SCAN's first supercell. The median of those falls was 0.4 eV (17% of the gap), and the largest 1.9 eV. Counting unstable charges too, 27 of 424 states fell by over 0.1 eV. This record's values include no such further random structures.", "To scale any error here, 0.1 eV is 1.8% of this crystal's gap in HSE06. The tests and other runs of ours that the methods' notes cite mostly used earlier builds of the programs."], "on r²SCAN": ["Aligned by the mean electrostatic potential, HSE06's valence-band top lies 0.73 eV below r²SCAN's, and its conduction-band bottom 0.41 eV above r²SCAN's, whose gap is 4.57 eV with the supercell's settings. Unless it is said below, a deep level stays put while those edges move, so its depth changes by that edge's shift.", "With r²SCAN, VASP also relaxed the states that are stable or nearly so in a larger supercell, of 192 atoms whose images lie 14.3 Å apart, and corrected them likewise. That changed their energies by +0.19 eV at +4, +0.09 eV at +3, +0.09 eV at +2, +0.04 eV at +1, +0.04 eV at 0, 0.00 eV at −1 and −0.03 eV at −2. The results include those changes, while the structures and the relaxation that follows a capture are the first cell's. Any other charge takes the change of the nearest one that was repeated. Counting from the valence-band top, the first cell alone gave (+4/+2) at 0.96 eV; (+2/0) at 1.06 eV; (0/−1) at 4.81 eV; (−1/−2) at 5.00 eV. Not all of that is settled.", "At a charge of 0, it has 6 O at 1.76 to 2.12 Å, where Hf had 7 O at 2.03 to 2.25 Å (of which 1 O is now 3.02 Å away), and lies 0.3 Å off the site. At a charge of −1, with one unpaired electron and 53% of the atoms' spin on one Si, it has 3 O at 1.69 to 1.73 Å, where Hf had 7 O at 2.03 to 2.25 Å (of which 4 O are now 2.47 to 2.95 Å away), and lies 0.6 Å off the site. At a charge of +1, with one unpaired electron and 86% of the atoms' spin on two O, it has 6 O at 1.78 to 1.88 Å, where Hf had 7 O at 2.03 to 2.25 Å (of which 1 O is now 3.00 Å away), and lies 0.4 Å off the site. At a charge of +2, it has 5 O at 1.68 to 1.91 Å, where Hf had 7 O at 2.03 to 2.25 Å (of which 2 O are now 2.77 to 2.88 Å away), and lies 0.5 Å off the site, and one O atom has moved 1.5 Å off its site, and two O have formed a bond of 1.48 Å. At a charge of −2, it has 3 O at 1.76 to 1.84 Å, where Hf had 7 O at 2.03 to 2.25 Å (of which 4 O are now 2.61 to 2.90 Å away), and lies 0.5 Å off the site.", "These energies put the crystal 19 meV per atom above its competing phases of other formulas, which is within the functional's error, so it is taken as level with them, which narrows the chemical potentials' range or fixes them.", "The following capture's numbers are only for information, and aren't settled, since the energy of one of its two charges isn't. At a charge of +1 the defect can capture an electron from the conduction-band bottom, which frees 4.65 eV. The atoms then move, by 3.2 amu^½ Å in mass-weighted distance, and give 1.42 eV to phonons, so the emission peaks at 3.23 eV. Of that relaxation, 0.31 eV is the correction for the cell's size, mostly for the ions' polarisation beyond it. The motion and its forces are only those within the cell. By the forces that set off that motion, the phonons' mean energy is 58 meV, and so the Huang–Rhys factor is 25. That makes the band 0.67 eV wide at half its height in the cold, and 0.75 eV at 300 K. The two states' parabolas cross 1.8 eV up, which is the classical barrier to capture without light. Any error in HSE06's gap passes into these energies.", "At a charge of +1, but for the move of the valence-band top to HSE06's, holes are bound hardly more deeply than in the perfect crystal, if at all, and may lie on the host. So that charge isn't counted. Whether a charge more positive than 0 is stable isn't known, since that turns on an energy that this method can't give.", "These numbers aren't settled, and are only for information. With the Fermi level at the valence-band top, the formation energy came out at −1.23 eV at a charge of +4, −0.31 eV at +3, 0.60 eV at +2 and 1.62 eV at +1. Counted from the valence-band top, the runs put the level (+4/+3) at 0.91 eV, the level (+3/+2) at 0.92 eV, the level (+2/+1) at 1.02 eV and the level (+1/0) at 1.05 eV.", "O₂ is taken as no richer than at 1000 K and 1 bar, and all else is at 0 K.", "The charge −1 is stable by only 0.10 eV, which is within this method's error, so it may not be stable at all. HSE06 often makes so wide a gap too narrow, by a few tenths of an eV or, in the widest, by over 2 eV, so levels may lie further from one edge or both than is given, and one just inside the true gap may be missed. The edges' error also passes into the formation energies of charged states, and of those with a shallow or localised carrier.", "The chemical potentials rest on energies at 0 K in r²SCAN, by our DFT code, of the elements, the host and any competing phases, each relaxed within its symmetry and searched for lower magnetic states in small cells. Those phases were picked from lists of known and predicted crystals by earlier calculations and learned potentials' estimates, so one may have been missed. Unmeasured cells that seem to be only the host with a little of the guest weren't counted.", "The formation energy depends only on the difference between the two chemical potentials, and other pairs may give the same.", "Between the charges +4 and +3 this Si's Bader charge changes by only 0.01 e, so the carriers that make that difference probably lie mostly on the host's atoms.", "Between the charges +3 and +2 this Si's Bader charge changes by only 0.01 e, so the carriers that make that difference probably lie mostly on the host's atoms.", "Between the charges +2 and +1 this Si's Bader charge changes by only 0.01 e, so the carriers that make that difference probably lie mostly on the host's atoms.", "Between the charges +1 and 0 this Si's Bader charge changes by only 0.02 e, so the carriers that make that difference probably lie mostly on the host's atoms.", "This Si has no valence electron left to give once the defect's charge is 0, so at +2 the further holes are on the host's atoms."], "on HSE06": ["Our DFT code then relaxed the perfect cell and seven of the defect's structures in HSE06, on the same lattice. The perfect cell's atoms moved by up to 0.02 Å, which gained 0.13 eV, and the defect's structures were given the same moves beforehand. The valence-band top and the gap of 5.74 eV are HSE06's by our DFT code for the crystal's own cell, whose atoms were relaxed likewise, but on a k-mesh and with its symmetry kept. That widened the gap by 0.03 eV.", "The study in r²SCAN has these doubts. At a charge of +1, but for the move of the valence-band top to HSE06's, holes are bound hardly more deeply than in the perfect crystal, if at all, and may lie on the host. So that charge isn't counted. Whether a charge more positive than 0 is stable isn't known, since that turns on an energy that this method can't give. The hybrid started only from its structures, so a level beside a charge of +1 isn't settled here either.", "At each structure's end our DFT code searched for a lower electronic state, with the net spin free. The atoms were held in that search, so it can miss a state that is lower only once they have moved. For the states that count it found none more than 0.03 eV lower.", "With r²SCAN, VASP also relaxed the states that are stable or nearly so in a larger supercell, of 192 atoms whose images lie 14.3 Å apart, and corrected them likewise. That changed their energies by +0.19 eV at +4, +0.09 eV at +3, +0.09 eV at +2, +0.04 eV at +1, +0.04 eV at 0, 0.00 eV at −1 and −0.03 eV at −2. HSE06 wasn't run in that cell, and its energies at those charges are given the same changes. Any other charge takes the change of the nearest one that was repeated.", "As the Fermi level rises through the gap, the defect's charge seems to go from +4 to +2, then 0, then −1, then −2. (+4/+2) isn't settled, and came out 1.10 eV above the valence-band top and 4.64 eV below the conduction-band bottom. It takes more than one electron at once (negative U), and there the charge +3 lies 0.20 eV higher. (+2/0) isn't settled, and came out 1.21 eV above the valence-band top and 4.53 eV below the conduction-band bottom. It takes more than one electron at once (negative U), and there the charge +1 lies 0.16 eV higher. (0/−1) lies 4.92 eV above the valence-band top and 0.81 eV below the conduction-band bottom. (−1/−2) lies 4.96 eV above the valence-band top and 0.77 eV below the conduction-band bottom.", "Counting from the valence-band top, the study from r²SCAN's energies, in HSE06's gap of 5.71 eV on r²SCAN's structure, has (+4/+3) at 0.91 eV; (+3/+2) at 0.92 eV; (+2/+1) at 1.02 eV; (+1/0) at 1.06 eV; (0/−1) at 4.77 eV; (−1/−2) at 4.98 eV. Not all of that study's levels are settled.", "At a charge of 0, it has 6 O at 1.76 to 2.12 Å, where Hf had 7 O at 2.04 to 2.26 Å (of which 1 O is now 3.03 Å away), and lies 0.3 Å off the site. At a charge of −1, with one unpaired electron and 54% of the atoms' spin on one Si, it has 3 O at 1.67 to 1.71 Å, where Hf had 7 O at 2.04 to 2.26 Å (of which 4 O are now 2.52 to 2.99 Å away), and lies 0.6 Å off the site. At a charge of +2, it has 5 O at 1.67 to 1.91 Å, where Hf had 7 O at 2.04 to 2.26 Å (of which 2 O are now 2.75 to 2.90 Å away), and lies 0.6 Å off the site, and one O atom has moved 1.6 Å off its site, and two O have formed a bond of 1.43 Å. At a charge of −2, it has 3 O at 1.76 to 1.84 Å, where Hf had 7 O at 2.04 to 2.26 Å (of which 4 O are now 2.63 to 2.92 Å away), and lies 0.5 Å off the site. At a charge of +4, it has 5 O at 1.69 to 1.80 Å, where Hf had 7 O at 2.04 to 2.26 Å (of which 2 O are now 2.50 to 3.62 Å away), and lies 0.8 Å off the site, and 2 O atoms have moved 1.1 to 1.4 Å off their sites, and two O have formed a bond of 1.44 Å.", "The defect's own relaxation in HSE06 gained 0.10 eV at +4, 0.08 eV at +3, 0.09 eV at +2, 0.06 eV at +1, 0.02 eV at 0, 0.04 eV at −1 and 0.02 eV at −2.", "The following capture's numbers are only for information, and aren't settled, since one of its two states isn't counted as stable. At a charge of +2 the defect can capture an electron from the conduction-band bottom, which frees 4.36 eV. The atoms then move, by 9.3 amu^½ Å in mass-weighted distance, and give 3.78 eV to phonons, so the emission peaks at 0.58 eV. Of that relaxation, 0.29 eV is the correction for the cell's size, mostly for the ions' polarisation beyond it. The motion and its forces are only those within the cell. Any error in HSE06's gap passes into these energies. So this capture's relaxation probably includes a step from one well to another, which one pair of parabolas doesn't describe, and no phonon energy, Huang–Rhys factor, barrier or width is given. This capture is at the level (+2/+1), 1.37 eV above the valence-band top and 4.36 eV below the conduction-band bottom. That isn't among the levels above, since the state at a charge of +1 misses being stable by 0.16 eV where it comes nearest. In that state, with one unpaired electron and 69% of the atoms' spin on one O, it has 6 O at 1.78 to 1.86 Å, where Hf had 7 O at 2.04 to 2.26 Å (of which 1 O is now 3.03 Å away), and lies 0.4 Å off the site.", "The charge −1 is stable by only 0.02 eV, which is within this method's error, so it may not be stable at all. HSE06 often makes so wide a gap too narrow, by a few tenths of an eV or, in the widest, by over 2 eV, so levels may lie further from one edge or both than is given, and one just inside the true gap may be missed.", "At a charge of +4 or +2, some of the holes are in a bond between the host's own O atoms. In HSE06 the lowest such bond that we found in the perfect crystal, calculated likewise, has its own level (+2/0) 0.65 eV above the valence-band top. The perfect crystal wasn't tried with several such bonds, which may attract each other, so a level at which a second one forms may still be the host's.", "This Si has no valence electron left to give once the defect's charge is 0, so at +2 and +4 the further holes are on the host's atoms."], "on DD-RSH-CAM": ["Our DFT code then relaxed the perfect cell and seven of the defect's structures in DD-RSH-CAM, on the same lattice. The perfect cell's atoms moved by up to 0.06 Å, which gained 0.25 eV, and the defect's structures were given the same moves beforehand. The valence-band top and the gap of 6.72 eV are DD-RSH-CAM's by our DFT code for the crystal's own cell, whose atoms were relaxed likewise, but on a k-mesh and with its symmetry kept. That widened the gap by 0.06 eV. DD-RSH-CAM's share of exact exchange falls from 100% at short range to 20% at long range, which is the inverse of the crystal's electronic permittivity, and is half way between at 0.3 Å. Where a band edge is made of d levels whose shell isn't full, DD-RSH-CAM's gap can be far too wide: by 1 to 3 eV in the monoxides from MnO to NiO (Liu et al., 2020, J. Phys.: Condens. Matter 32, 015502). In our tests it is 0.7 eV too wide in TiO₂, whose shell is empty, and in LiCoO₂, whose cobalt has no moment, it is 6.5 eV where HSE06 gives 4.2.", "The study in r²SCAN has these doubts. At a charge of +1, but for the move of the valence-band top to HSE06's, holes are bound hardly more deeply than in the perfect crystal, if at all, and may lie on the host. So that charge isn't counted. Whether a charge more positive than 0 is stable isn't known, since that turns on an energy that this method can't give. The hybrid started only from its structures, so a level beside a charge of +1 isn't settled here either.", "At each structure's end our DFT code searched for a lower electronic state, with the net spin free. The atoms were held in that search, so it can miss a state that is lower only once they have moved. For the states that count it found none more than 0.03 eV lower.", "With r²SCAN, VASP also relaxed the states that are stable or nearly so in a larger supercell, of 192 atoms whose images lie 14.3 Å apart, and corrected them likewise. That changed their energies by +0.19 eV at +4, +0.09 eV at +3, +0.09 eV at +2, +0.04 eV at +1, +0.04 eV at 0, 0.00 eV at −1 and −0.03 eV at −2. DD-RSH-CAM wasn't run in that cell, and its energies at those charges are given the same changes. Any other charge takes the change of the nearest one that was repeated.", "As the Fermi level rises through the gap, the defect's charge seems to go from +4 to +2, then 0, then −1, then −2. (+4/+2) isn't settled, and came out 1.79 eV above the valence-band top and 4.93 eV below the conduction-band bottom. It takes more than one electron at once (negative U), and there the charge +3 lies 0.13 eV higher. (+2/0) isn't settled, and came out 1.92 eV above the valence-band top and 4.80 eV below the conduction-band bottom. It takes more than one electron at once, but there the charge +1 lies 0.03 eV higher, so near that a negative U isn't shown. (0/−1) lies 5.52 eV above the valence-band top and 1.20 eV below the conduction-band bottom. (−1/−2) lies 5.63 eV above the valence-band top and 1.09 eV below the conduction-band bottom.", "Counting from the valence-band top, the study from r²SCAN's energies, in HSE06's gap of 5.7 eV, has (+4/+3) at 0.91 eV; (+3/+2) at 0.92 eV; (+2/+1) at 1.02 eV; (+1/0) at 1.06 eV; (0/−1) at 4.77 eV; (−1/−2) at 4.98 eV. That puts (+4/+3) 4.79 eV, (+3/+2) 4.79 eV, (+2/+1) 4.69 eV, (+1/0) 4.65 eV, (0/−1) 0.94 eV and (−1/−2) 0.73 eV below HSE06's conduction-band bottom. Not all of that study's levels are settled.", "At a charge of 0, it has 6 O at 1.73 to 2.17 Å, where Hf had 7 O at 2.04 to 2.30 Å (of which 1 O is now 3.06 Å away), and lies 0.3 Å off the site. At a charge of −1, with one unpaired electron and 56% of the atoms' spin on one Si, it has 3 O at 1.65 to 1.68 Å, where Hf had 7 O at 2.04 to 2.30 Å (of which 4 O are now 2.60 to 3.06 Å away), and lies 0.7 Å off the site. At a charge of +2, it has 5 O at 1.66 to 1.89 Å, where Hf had 7 O at 2.04 to 2.30 Å (of which 2 O are now 2.74 to 2.93 Å away), and lies 0.6 Å off the site, and one O atom has moved 1.6 Å off its site, and two O have formed a bond of 1.42 Å. At a charge of −2, it has 3 O at 1.73 to 1.82 Å, where Hf had 7 O at 2.04 to 2.30 Å (of which 4 O are now 2.71 to 3.01 Å away), and lies 0.5 Å off the site. At a charge of +4, it has 5 O at 1.67 to 1.81 Å, where Hf had 7 O at 2.04 to 2.30 Å (of which 2 O are now 2.49 to 3.63 Å away), and lies 0.8 Å off the site, and 2 O atoms have moved 1.1 to 1.4 Å off their sites, and two O have formed a bond of 1.43 Å.", "The defect's own relaxation in DD-RSH-CAM gained 0.18 eV at +4, 0.18 eV at +3, 0.15 eV at +2, 0.16 eV at +1, 0.07 eV at 0, 0.12 eV at −1 and 0.08 eV at −2.", "The following capture's numbers are only for information, and aren't settled, since one of its two states isn't counted as stable. At a charge of +2 the defect can capture an electron from the conduction-band bottom, which frees 4.77 eV. The atoms then move, by 9.7 amu^½ Å in mass-weighted distance, and give 3.90 eV to phonons, so the emission peaks at 0.87 eV. Of that relaxation, 0.29 eV is the correction for the cell's size, mostly for the ions' polarisation beyond it. The motion and its forces are only those within the cell. Any error in DD-RSH-CAM's gap passes into these energies. So this capture's relaxation probably includes a step from one well to another, which one pair of parabolas doesn't describe, and no phonon energy, Huang–Rhys factor, barrier or width is given. This capture is at the level (+2/+1), 1.95 eV above the valence-band top and 4.77 eV below the conduction-band bottom. That isn't among the levels above, since the state at a charge of +1 misses being stable by 0.03 eV where it comes nearest. In that state, with one unpaired electron and 79% of the atoms' spin on one O, it has 6 O at 1.78 to 1.86 Å, where Hf had 7 O at 2.04 to 2.30 Å (of which 1 O is now 3.07 Å away), and lies 0.4 Å off the site.", "The charge −1 is stable by only 0.06 eV, which is within this method's error, so it may not be stable at all.", "At a charge of +4 or +2, some of the holes are in a bond between the host's own O atoms. In DD-RSH-CAM the lowest such bond that we found in the perfect crystal, calculated likewise, has its own level (+2/0) 1.34 eV above the valence-band top. The perfect crystal wasn't tried with several such bonds, which may attract each other, so a level at which a second one forms may still be the host's.", "This Si has no valence electron left to give once the defect's charge is 0, so at +2 and +4 the further holes are on the host's atoms."]}, "run_times": ["HSE06 single point, with a search for lower states, in our DFT code, 2 runs (96 atoms): 774 to 1,130 s each on 8 vCPUs (AMD EPYC).", "HSE06 relaxation, with a search for lower states, in our DFT code, 8 runs (96 atoms): 505 to 3,075 s each on 8 vCPUs (AMD EPYC, Intel Xeon).", "HSE06 band edges of the host in our DFT code (12 atoms): 17 s on 16 vCPUs (AMD EPYC).", "HSE06 relaxation of the host's own cell in our DFT code (12 atoms): 60 s on 8 vCPUs (Intel Xeon).", "HSE06 band edges of the host in our DFT code (12 atoms): 54 s on 8 vCPUs (Intel Xeon).", "DD-RSH-CAM single point, with a search for lower states, in our DFT code, 2 runs (96 atoms): 1,252 to 1,328 s each on 8 vCPUs (AMD EPYC).", "DD-RSH-CAM relaxation, with a search for lower states, in our DFT code, 8 runs (96 atoms): 1,147 to 8,033 s each on 8 vCPUs (AMD EPYC, Intel Xeon).", "DD-RSH-CAM band edges of the host in our DFT code (12 atoms): 31 s on 16 vCPUs (AMD EPYC).", "DD-RSH-CAM relaxation of the host's own cell in our DFT code (12 atoms): 119 s on 8 vCPUs (AMD EPYC).", "DD-RSH-CAM band edges of the host in our DFT code (12 atoms): 67 s on 8 vCPUs (AMD EPYC).", "HSE06 single point of a reference in our DFT code, 2 runs (2 atoms): 11 to 61 s each on 8 vCPUs (AMD EPYC).", "r²SCAN single point, with a search for lower states, in our DFT code, 8 runs (96 atoms): 56 to 275 s each on 8 vCPUs (AMD EPYC, Intel Xeon).", "r²SCAN single point of a reference in our DFT code, 2 runs (2 atoms): 3 to 7 s each on 8 vCPUs (AMD EPYC).", "G₀W₀ of the host in our DFT code (12 atoms): 27 s on 16 vCPUs (AMD EPYC).", "G₀W₀ of a doped supercell in our DFT code, 2 runs (96 atoms): 207 to 222 s each on 16 vCPUs (Intel Xeon)."]}